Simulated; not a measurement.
{"material": "amorphous Sb₄₇S₅₃", "family": "infrared chalcogenide glasses", "design": {"base": "S", "second": "Sb", "second_percent": 47, "third": null, "third_percent": 0, "fourth": null, "fourth_percent": 0}, "nominal_atomic_percent": {"S": 53.0, "Sb": 47.0}, "method": "One cell of this glass, which learned potentials quenched from the melt and DFT then relaxed. One cell's values scatter about the glass's. The melts were cooled under a load, which was chosen to bring six trial glasses near their measured densities. So fast a quench leaves more disorder than a real glass has, and the composition may really crystallise or unmix. VASP then calculated the cells in r²SCAN+rVV10 at one k-point, without spin. A cell counts as relaxed if no force is over 0.15 eV/Å. A learned potential proposes how the ions follow a strain or a field, and directions in which it slides are pinned. That can leave one cell's modulus a fifth too high. The moduli are Voigt's averages, an upper bound. Neighbours are counted within 0.4 Å of the sum of their covalent radii but not across four-membered rings, and their means are over the atoms. The mean bond length averages each kind of bond's median. The formation energy is from the elements' crystals and molecules, whose runs had their own cutoff and k-meshes, with no correction. The electrons' responses are plain r²SCAN's. The spectrum is of independent electrons on a finer mesh, with the empty bands raised by HSE06's shift. Tauc's line is fitted where α is 100,000 to 400,000 per cm. The index is at 1550 nm, from that spectrum alone. The index leaves out the defects' absorption, below the Tauc gap or under 0.25 eV in r²SCAN. A nearly gapless cell's index can be a fifth from the others'.", "check_against_measurements": {"summary": "Against measurements on chalcogenide films and glasses, this method's mean error, and its root-mean-square error in a change, were: density 3% low and 4% (32 cases, and 1 with no value); Young's modulus 14% low and 20% (32 cases); index 7% high and 11% (18 cases); dielectric constant κ 4% high and 24% (8 cases, and 2 with no value); Tauc gap 22% low and 29% (27 cases). Over amorphous materials of all sorts, they were 1% high and 2% for 50 bond lengths, and 1% high and 13% for 53 coordination numbers. Between like materials the Tauc gap did no better than predicting no change. There were too few cases to judge dielectric constant κ. No formation energy or thermal conductivity was compared.", "properties": {"density": {"bar": "met", "least_change_taken_as_resolved": "10%"}, "Young's modulus": {"bar": "missed, with an error in a change of 20%, against a bar of 13% and 44% for predicting no change", "least_change_taken_as_resolved": "22%"}, "refractive index": {"bar": "missed, with an error in a change of 11%, against a bar of 3.5% and 22% for predicting no change", "least_change_taken_as_resolved": "13%"}, "mean bond length": {"bar": "missed, with an error in a change of 2.7% among films, against a bar of 2% and 22% for predicting no change", "least_change_taken_as_resolved": "4%"}, "mean coordination number": {"bar": "missed, with an error in a change of 13% (15% among films), against a bar of 10% and 69% for predicting no change", "least_change_taken_as_resolved": "17%"}}, "failed": {"Tauc gap, between like materials": "an error in a change of 29%, against a bar of 9% and 24% for predicting no change"}}, "atoms_in_the_cell": {"S": 52, "Sb": 46}, "density_g_per_cm3": 4.427, "youngs_modulus_gpa": 23.927, "mean_coordination": 2.592, "mean_bond_length_angstrom": 2.553, "formation_energy_ev_per_atom": -0.161, "bulk_modulus_gpa": 17.98, "shear_modulus_gpa": 9.36, "failures": [], "structure_from_the_learned_potential": {"cubic_cell_side_angstrom": 13.902, "positions_angstrom": {"S": [[3.99, 6.99, 11.476], [8.303, 10.242, 10.484], [0.663, 13.178, 1.764], [13.819, 4.416, 2.621], [11.429, 1.038, 12.883], [5.414, 9.533, 2.885], [7.427, 3.086, 5.653], [5.696, 10.774, 7.814], [12.223, 11.259, 8.616], [8.418, 12.779, 13.092], [11.008, 4.708, 7.208], [0.135, 10.268, 3.806], [7.146, 6.413, 0.819], [5.65, 4.655, 8.346], [2.593, 2.374, 1.382], [0.553, 3.966, 8.269], [0.349, 1.655, 4.47], [11.284, 10.696, 12.589], [11.062, 5.83, 3.732], [2.488, 3.523, 12.074], [5.228, 0.978, 7.767], [2.777, 8.354, 4.789], [4.489, 5.721, 2.714], [0.433, 12.438, 11.338], [1.193, 7.623, 8.962], [1.97, 1.096, 9.668], [0.327, 8.764, 11.996], [8.666, 1.647, 1.238], [8.035, 11.303, 4.776], [0.981, 6.042, 13.717], [2.737, 13.653, 6.196], [4.307, 7.593, 7.79], [5.936, 3.74, 12.454], [11.177, 6.672, 0.101], [3.39, 10.276, 10.69], [7.723, 6.602, 11.257], [5.764, 10.346, 13.402], [4.19, 12.835, 1.665], [1.967, 10.858, 6.949], [3.935, 2.716, 4.622], [0.195, 6.08, 5.766], [10.96, 8.408, 6.182], [9.022, 10.21, 1.391], [10.416, 3.674, 10.555], [8.402, 7.931, 3.677], [7.83, 8.027, 7.782], [10.418, 2.418, 4.111], [9.18, 0.201, 9.917], [2.325, 9.548, 1.216], [12.551, 1.0, 8.893], [10.341, 13.694, 6.17], [6.029, 12.75, 10.597]], "Sb": [[0.032, 2.598, 10.219], [9.445, 6.556, 5.48], [0.697, 8.993, 5.956], [12.756, 5.231, 12.765], [4.134, 12.095, 9.2], [10.253, 2.031, 8.685], [9.823, 9.519, 8.302], [13.065, 6.034, 8.024], [12.713, 0.379, 3.03], [13.53, 10.262, 13.741], [1.303, 0.882, 13.816], [3.025, 6.088, 9.355], [2.845, 10.474, 3.449], [6.227, 8.972, 9.418], [9.927, 3.709, 2.071], [10.327, 12.122, 0.543], [6.667, 0.996, 4.557], [11.246, 7.662, 10.201], [0.948, 10.239, 10.098], [3.158, 12.573, 13.327], [6.324, 2.202, 1.897], [0.463, 12.791, 7.132], [9.042, 1.175, 12.283], [12.471, 12.014, 4.978], [9.34, 0.143, 3.833], [5.609, 6.078, 6.332], [12.624, 4.273, 4.87], [12.004, 12.7, 10.575], [3.099, 2.003, 6.988], [12.28, 8.273, 1.663], [0.779, 6.683, 2.155], [6.904, 4.985, 2.845], [8.004, 4.92, 13.002], [3.254, 5.195, 4.734], [8.538, 12.149, 7.0], [9.229, 8.567, 12.085], [5.202, 0.383, 12.29], [9.422, 5.59, 9.177], [6.358, 11.533, 1.58], [12.429, 2.877, 0.69], [2.472, 0.903, 3.352], [9.899, 9.823, 3.779], [4.576, 8.565, 0.726], [3.978, 2.344, 10.492], [6.998, 2.661, 8.012], [3.977, 5.19, 13.14]]}}, "structure_relaxed_by_dft": {"cubic_cell_side_angstrom": 13.969, "positions_angstrom": {"S": [[3.956, 6.977, 11.517], [8.381, 10.263, 10.568], [0.645, 13.27, 1.821], [13.755, 4.393, 2.586], [11.42, 0.956, 12.969], [5.466, 9.608, 2.861], [7.411, 3.15, 5.727], [5.851, 10.845, 7.83], [12.337, 11.486, 8.478], [8.465, 12.782, 13.129], [11.041, 4.761, 7.302], [0.171, 10.345, 3.82], [7.228, 6.432, 0.858], [5.808, 4.742, 8.516], [2.503, 2.41, 1.418], [0.507, 4.037, 8.358], [0.307, 1.662, 4.565], [11.38, 10.657, 12.61], [11.006, 5.885, 3.732], [2.514, 3.481, 12.165], [5.298, 1.044, 7.844], [2.8, 8.394, 4.827], [4.609, 5.862, 2.806], [0.488, 12.516, 11.339], [1.255, 7.656, 8.998], [2.03, 1.162, 9.659], [0.5, 8.782, 12.111], [8.534, 1.706, 1.197], [8.028, 11.564, 4.659], [0.974, 5.959, 13.81], [2.809, 13.775, 6.18], [4.41, 7.618, 7.822], [5.971, 3.718, 12.576], [11.249, 6.608, 0.143], [3.442, 10.362, 10.649], [7.678, 6.625, 11.35], [5.76, 10.414, 13.443], [4.127, 12.873, 1.65], [1.883, 10.952, 7.008], [3.982, 2.767, 4.554], [0.203, 6.064, 5.727], [11.031, 8.44, 6.193], [8.989, 10.234, 1.358], [10.514, 3.598, 10.64], [8.28, 8.063, 3.869], [7.952, 8.054, 7.878], [10.388, 2.477, 4.134], [9.294, 0.114, 9.93], [2.348, 9.494, 1.285], [12.695, 1.007, 9.013], [10.46, 13.736, 6.106], [6.057, 12.826, 10.608]], "Sb": [[0.115, 2.673, 10.319], [9.463, 6.651, 5.54], [0.686, 9.053, 5.94], [12.825, 5.223, 12.789], [4.2, 12.176, 9.141], [10.366, 1.984, 8.755], [9.942, 9.579, 8.338], [13.08, 6.124, 7.991], [12.769, 0.381, 3.093], [13.626, 10.296, 13.772], [1.254, 0.899, 13.91], [3.083, 6.116, 9.348], [2.863, 10.508, 3.482], [6.368, 9.066, 9.493], [9.891, 3.665, 2.03], [10.389, 12.09, 0.469], [6.701, 1.022, 4.671], [11.375, 7.561, 10.327], [1.0, 10.22, 10.136], [3.067, 12.621, 13.378], [6.273, 2.324, 2.043], [0.29, 12.816, 7.151], [9.07, 1.099, 12.271], [12.432, 12.041, 4.965], [9.362, 0.151, 3.864], [5.722, 6.049, 6.437], [12.609, 4.325, 4.837], [12.146, 12.814, 10.572], [3.163, 2.008, 6.983], [12.344, 8.287, 1.6], [0.714, 6.655, 2.167], [7.011, 5.076, 2.928], [8.04, 4.936, 13.082], [3.347, 5.219, 4.78], [8.481, 12.262, 6.99], [9.296, 8.496, 12.115], [5.169, 0.319, 12.337], [9.542, 5.575, 9.276], [6.338, 11.628, 1.535], [12.386, 2.85, 0.66], [2.449, 0.926, 3.422], [9.799, 9.949, 3.762], [4.628, 8.613, 0.736], [4.04, 2.348, 10.561], [7.084, 2.71, 8.115], [4.001, 5.185, 13.193]]}}, "run_times": ["melt and quench on a learned NEP in LAMMPS, and an anneal on PET-MAD-S 1.6, 6 runs (98 to 102 atoms): 1,038 to 1,105 s each on 4 vCPUs (AMD EPYC).", "r²SCAN+rVV10 relaxation in VASP, 6 runs (98 to 102 atoms): 253 to 997 s each on 16 vCPUs (AMD EPYC, Intel Xeon).", "r²SCAN response to a field in VASP, 3 runs (98 to 102 atoms): 2,310 to 2,393 s each on 16 vCPUs (AMD EPYC).", "r²SCAN+rVV10 force constants in VASP, 2 runs (98 to 102 atoms): 546 to 966 s each on 16 vCPUs (AMD EPYC, Intel Xeon).", "r²SCAN+rVV10 elastic constants in VASP, 6 runs (98 to 102 atoms): 655 to 2,124 s each on 16 vCPUs (AMD EPYC, Intel Xeon).", "HSE06 levels in VASP, 4 runs (98 to 102 atoms): 139 to 240 s each on 16 vCPUs (AMD EPYC, Intel Xeon).", "r²SCAN optical spectrum in VASP, 4 runs (98 to 102 atoms): 535 to 795 s each on 16 vCPUs (AMD EPYC).", "r²SCAN response to a field in VASP, with no result: 10,128 s on 16 vCPUs (AMD EPYC).", "r²SCAN+rVV10 force constants in VASP, with no result: 161 s on 16 vCPUs (Intel Xeon)."]}